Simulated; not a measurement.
{"series": "Pb adatoms on Si(111), with different endings", "what_changes": "the surface's ending", "about": "These values are gathered from the members' own records, and the series may have further members that aren't given here. A pair of members is compared in the methods that have both. The methods disagree on it if two put it in opposite orders, each by more than any stated margin, and it's otherwise too close to tell if one is within that margin. Signs are counted likewise. A percentage is null where the mean size is within the margin. Agreement between methods doesn't show that they're right.", "quantities": [{"quantity": "barrier for hopping, in the easiest direction, in eV", "methods_and_checks": ["Plane-wave PAW in the DFT code. Sites and paths were searched on a learned potential that was corrected to each member's first method, and were converged in every semilocal one, while any hybrid's values are single points. A barrier for hopping is the highest saddle on the lowest route that was found from the adatom's lowest site to a copy of it, less that site's energy. On flat faces, mostly of metals, r²SCAN+rVV10's barriers have a median error of 26% against 87 measurements, which misses our mark of 20%. Only 9 of them weren't on metals."], "members": [{"member": "Si(111), with one Cl on each top Si atom", "note": "Its own record lists a doubt.", "r²SCAN+rVV10": 0.308, "rev-vdW-DF2": 0.335, "PBEsol": 0.259, "HSE06": 0.406}, {"member": "Si(111), with one H on each top Si atom", "note": "Its own record lists a doubt. Its lowest site has opened a bond of the surface's caps.", "r²SCAN+rVV10": 0.622, "rev-vdW-DF2": 0.695, "PBEsol": 0.579, "HSE06": 0.71}], "agreement": {"margin": 0.02, "all methods": {"on_each_member's_sign": {"agree": 2, "disagree": 0}, "on_each_pair's_order": {"agree": 1, "disagree": 0}}, "rev-vdW-DF2 against r²SCAN+rVV10": {"on_each_member's_sign": {"agree": 2, "disagree": 0}, "on_each_pair's_order": {"agree": 1, "disagree": 0}, "mean_difference": 0.05, "mean_absolute_difference_as_percent_of_the_mean_size": 10.8, "mean_absolute_difference_in_changes_between_members_as_percent_of_their_mean_size": 14.6}, "PBEsol against r²SCAN+rVV10": {"on_each_member's_sign": {"agree": 2, "disagree": 0}, "on_each_pair's_order": {"agree": 1, "disagree": 0}, "mean_difference": -0.046, "mean_absolute_difference_as_percent_of_the_mean_size": 9.9, "mean_absolute_difference_in_changes_between_members_as_percent_of_their_mean_size": 1.9}, "HSE06 against r²SCAN+rVV10": {"on_each_member's_sign": {"agree": 2, "disagree": 0}, "on_each_pair's_order": {"agree": 1, "disagree": 0}, "mean_difference": 0.093, "mean_absolute_difference_as_percent_of_the_mean_size": 20.0, "mean_absolute_difference_in_changes_between_members_as_percent_of_their_mean_size": 3.2}}}, {"quantity": "adsorption energy, in eV", "methods_and_checks": ["Plane-wave PAW in the DFT code. Sites and paths were searched on a learned potential that was corrected to each member's first method, and were converged in every semilocal one, while any hybrid's values are single points. An adsorption energy is from the clean slab and the free atom, and is negative where the atom binds. Against 26 measured adsorption energies of metal atoms, nearly all on metals, r²SCAN+rVV10's median error is 26% (0.53 eV; always guessing the measured median gives 15%), and it binds too strongly in 21. That misses our mark of 10%."], "members": [{"member": "Si(111), with one Cl on each top Si atom", "note": "Its own record lists a doubt.", "r²SCAN+rVV10": -0.908, "rev-vdW-DF2": -1.133, "PBEsol": -1.392, "HSE06+D3(BJ)": -1.075}, {"member": "Si(111), with one F on each top Si atom", "note": "Its own record lists a doubt, and the adatom is only metastable on the surface.", "r²SCAN+rVV10": -1.048, "rev-vdW-DF2": -1.234, "PBEsol": -1.342, "HSE06+D3(BJ)": -1.123}, {"member": "Si(111), with one H on each top Si atom", "note": "Its own record lists a doubt. Its lowest site has opened a bond of the surface's caps.", "r²SCAN+rVV10": -1.265, "rev-vdW-DF2": -1.387, "PBEsol": -1.52, "HSE06+D3(BJ)": -1.476}], "agreement": {"margin": 0.02, "all methods": {"on_each_member's_sign": {"agree": 3, "disagree": 0}, "on_each_pair's_order": {"agree": 2, "disagree": 1}}, "rev-vdW-DF2 against r²SCAN+rVV10": {"on_each_member's_sign": {"agree": 3, "disagree": 0}, "on_each_pair's_order": {"agree": 3, "disagree": 0}, "mean_difference": -0.178, "mean_absolute_difference_as_percent_of_the_mean_size": 16.5, "mean_absolute_difference_in_changes_between_members_as_percent_of_their_mean_size": 28.9}, "PBEsol against r²SCAN+rVV10": {"on_each_member's_sign": {"agree": 3, "disagree": 0}, "on_each_pair's_order": {"agree": 2, "disagree": 1}, "mean_difference": -0.344, "mean_absolute_difference_as_percent_of_the_mean_size": 32.1, "mean_absolute_difference_in_changes_between_members_as_percent_of_their_mean_size": 64.1}, "HSE06+D3(BJ) against r²SCAN+rVV10": {"on_each_member's_sign": {"agree": 3, "disagree": 0}, "on_each_pair's_order": {"agree": 3, "disagree": 0}, "mean_difference": -0.151, "mean_absolute_difference_as_percent_of_the_mean_size": 14.1, "mean_absolute_difference_in_changes_between_members_as_percent_of_their_mean_size": 38.1}}}]}